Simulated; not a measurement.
{"series": "Guests in place of Ni at 0.7 and 3.8 Å in NiSi₂(111)", "what_changes": "the guest", "about": "These values are gathered from the members' own records, and the series may have further members that aren't given here. A pair of members is compared in the methods that have both. The methods disagree on it if two put it in opposite orders, each by more than any stated margin, and it's otherwise too close to tell if one is within that margin. Signs are counted likewise. A percentage is null where the mean size is within the margin. Agreement between methods doesn't show that they're right.", "quantities": [{"quantity": "the formation energy at the inner site, in eV", "methods_and_checks": ["Plane-wave PAW DFT in VASP 6.6.1, with its usual datasets at 450 eV. rev-vdW-DF2 made the structures, from the proposals of the learned potential PET-MAD. RPBE, BEEF-vdW and r²SCAN+rVV10 are single points on those, with all lengths scaled to each one's own lattice. The face is an ideal one, in a small cell with no other defect, and energies are electronic unless they say otherwise. The outer site is that element's outermost, and the inner one the deepest that was calculated on the same sublattice, each with its depth under the face's outermost atoms. B, C, N, O, P, S, the halogens, Ga, As, In and Sb are counted from their hydrides less H2, H from H2, Mn from its free atom, and the rest from their solids. Our check against measurements, mostly quoted ones, had only lone atoms in pure metals, with no halogen and only two on a lattice site. It added the interstitials' zero-point energies. For the deepest H's energy against the enthalpy of solution in the bulk, in 14 cases (H), rev-vdW-DF2 was off by a mean 0.11 eV (24% of their mean size), and by 21% in the changes between them, which met our mark. The first figure is 42% in RPBE, 52% in BEEF-vdW and 23% in r²SCAN+rVV10. For the face's state against the deepest, beside the enthalpy of segregation, in 15 cases (C, S, Si and H), rev-vdW-DF2 was off by a mean 0.29 eV (23% of their mean size), and by 56% in the changes between them, which missed our mark. The first figure is 25% in RPBE, 25% in BEEF-vdW and 30% in r²SCAN+rVV10. Those on a lattice site were off by 0.70 eV (50%) and 0.75 eV (79%), against measurements that we had marked beforehand as weak."], "members": [{"member": "B", "rev-vdW-DF2": 2.1, "RPBE": 2.27, "BEEF-vdW": 2.19, "r²SCAN+rVV10": 2.57}, {"member": "C", "note": "At 0.7 Å the guest lies 0.8 Å off the site, beside or over the vacancy, rather than in it. At 3.8 Å the guest lies 1.3 Å off the site, beside or over the vacancy, rather than in it. The state at 3.8 Å has a whole plane of the film shifted sideways by 0.4 Å, so its energy may depend on the slab's size.", "rev-vdW-DF2": 5.0, "RPBE": 5.38, "BEEF-vdW": 5.02, "r²SCAN+rVV10": 5.82}, {"member": "N", "note": "At 0.7 Å the guest lies 1.5 Å off the site, beside or over the vacancy, rather than in it. At 3.8 Å the guest lies 1.6 Å off the site, beside or over the vacancy, rather than in it. The state at 3.8 Å has a whole plane of the film shifted sideways by 0.3 Å, so its energy may depend on the slab's size.", "rev-vdW-DF2": 2.98, "RPBE": 3.5, "BEEF-vdW": 3.09, "r²SCAN+rVV10": 3.64}, {"member": "O", "note": "At 0.7 Å the guest lies 1.7 Å off the site, beside or over the vacancy, rather than in it. At 3.8 Å the guest lies 1.3 Å off the site, beside or over the vacancy, rather than in it.", "rev-vdW-DF2": 2.11, "RPBE": 2.6, "BEEF-vdW": 2.23, "r²SCAN+rVV10": 2.6}, {"member": "F", "note": "At 3.8 Å the guest lies 1.2 Å off the site, beside or over the vacancy, rather than in it.", "rev-vdW-DF2": 3.1, "RPBE": 3.51, "BEEF-vdW": 3.22, "r²SCAN+rVV10": 3.6}, {"member": "Mg", "note": "At 0.7 Å the guest lies 1.9 Å off the site, beside or over the vacancy, rather than in it. The state at 3.8 Å isn't the lowest that was found. A structure with one of the film's atoms moved by over 1.5 Å lies 0.97 eV lower, in rev-vdW-DF2 on the structures' mesh, and such structures weren't sought for themselves.", "rev-vdW-DF2": 3.7, "RPBE": 3.69, "BEEF-vdW": 3.62, "r²SCAN+rVV10": 4.43}, {"member": "Al", "note": "The state at 3.8 Å isn't the lowest that was found. A structure with one of the film's atoms moved by over 1.5 Å lies 0.49 eV lower, in rev-vdW-DF2 on the structures' mesh, and such structures weren't sought for themselves.", "rev-vdW-DF2": 2.84, "RPBE": 2.76, "BEEF-vdW": 2.72, "r²SCAN+rVV10": 3.43}, {"member": "Si", "rev-vdW-DF2": 2.96, "RPBE": 2.81, "BEEF-vdW": 2.83, "r²SCAN+rVV10": 3.48}, {"member": "S", "note": "At 0.7 Å the guest lies 1.9 Å off the site, beside or over the vacancy, rather than in it. At 3.8 Å the guest lies 0.9 Å off the site, beside or over the vacancy, rather than in it.", "rev-vdW-DF2": 3.64, "RPBE": 4.17, "BEEF-vdW": 3.89, "r²SCAN+rVV10": 4.65}, {"member": "Cl", "note": "At 3.8 Å the guest lies 1.2 Å off the site, beside or over the vacancy, rather than in it.", "rev-vdW-DF2": 5.1, "RPBE": 5.69, "BEEF-vdW": 5.36, "r²SCAN+rVV10": 6.12}, {"member": "Ti", "note": "The state at 3.8 Å has a whole plane of the film shifted sideways by 0.4 Å, so its energy may depend on the slab's size.", "rev-vdW-DF2": 1.79, "RPBE": 1.79, "BEEF-vdW": 1.66, "r²SCAN+rVV10": 2.28}, {"member": "Cu", "rev-vdW-DF2": 1.83, "RPBE": 1.81, "BEEF-vdW": 1.86, "r²SCAN+rVV10": 2.06}, {"member": "Zn", "note": "At 0.7 Å the guest lies 1.7 Å off the site, beside or over the vacancy, rather than in it.", "rev-vdW-DF2": 2.94, "RPBE": 2.93, "BEEF-vdW": 2.98, "r²SCAN+rVV10": 3.38}, {"member": "Ga", "note": "At 0.7 Å the guest lies 1.7 Å off the site, beside or over the vacancy, rather than in it.", "rev-vdW-DF2": 1.75, "RPBE": 2.03, "BEEF-vdW": 1.88, "r²SCAN+rVV10": 2.24}, {"member": "Ge", "note": "At 0.7 Å the guest lies 2.2 Å off the site, beside or over the vacancy, rather than in it.", "rev-vdW-DF2": 3.73, "RPBE": 3.64, "BEEF-vdW": 3.73, "r²SCAN+rVV10": 4.42}, {"member": "As", "note": "At 0.7 Å the guest lies 2.2 Å off the site, beside or over the vacancy, rather than in it.", "rev-vdW-DF2": 3.27, "RPBE": 3.62, "BEEF-vdW": 3.39, "r²SCAN+rVV10": 4.25}, {"member": "Br", "note": "At 3.8 Å the guest lies 1.2 Å off the site, beside or over the vacancy, rather than in it.", "rev-vdW-DF2": 5.85, "RPBE": 6.43, "BEEF-vdW": 6.11, "r²SCAN+rVV10": 7.07}, {"member": "Nb", "note": "The state at 3.8 Å has a whole plane of the film shifted sideways by 0.4 Å, so its energy may depend on the slab's size.", "rev-vdW-DF2": 2.45, "RPBE": 2.3, "BEEF-vdW": 2.26, "r²SCAN+rVV10": 2.94}, {"member": "Mo", "rev-vdW-DF2": 1.9, "RPBE": 1.78, "BEEF-vdW": 1.78, "r²SCAN+rVV10": 2.28}, {"member": "Ru"}, {"member": "Rh"}, {"member": "Pd"}, {"member": "Ag", "note": "At 0.7 Å the guest lies 2.0 Å off the site, beside or over the vacancy, rather than in it. The state at 3.8 Å isn't the lowest that was found. A structure with one of the film's atoms moved by over 1.5 Å lies 0.25 eV lower, in rev-vdW-DF2 on the structures' mesh, and such structures weren't sought for themselves.", "rev-vdW-DF2": 3.3, "RPBE": 3.33, "BEEF-vdW": 3.55, "r²SCAN+rVV10": 3.87}, {"member": "In", "note": "The state at 3.8 Å isn't the lowest that was found. A structure with one of the film's atoms moved by over 1.5 Å lies 1.19 eV lower, in rev-vdW-DF2 on the structures' mesh, and such structures weren't sought for themselves.", "rev-vdW-DF2": 2.7, "RPBE": 3.05, "BEEF-vdW": 2.86, "r²SCAN+rVV10": 3.53}, {"member": "Sn", "note": "The state at 3.8 Å isn't the lowest that was found. A structure with one of the film's atoms moved by over 1.5 Å lies 1.08 eV lower, in rev-vdW-DF2 on the structures' mesh, and such structures weren't sought for themselves.", "rev-vdW-DF2": 4.9, "RPBE": 4.83, "BEEF-vdW": 4.92, "r²SCAN+rVV10": 5.82}, {"member": "Sb", "note": "At 0.7 Å the guest lies 2.4 Å off the site, beside or over the vacancy, rather than in it. The state at 3.8 Å isn't the lowest that was found. A structure with one of the film's atoms moved by over 1.5 Å lies 0.94 eV lower, in rev-vdW-DF2 on the structures' mesh, and such structures weren't sought for themselves.", "rev-vdW-DF2": 3.74, "RPBE": 4.03, "BEEF-vdW": 3.81, "r²SCAN+rVV10": 4.8}, {"member": "I", "note": "At 3.8 Å the guest lies 1.1 Å off the site, beside or over the vacancy, rather than in it. The state at 3.8 Å has one of the film's atoms 1.2 Å off its site, so its energy includes that rearrangement. The state at 3.8 Å isn't the lowest that was found. A structure with one of the film's atoms moved by over 1.5 Å lies 0.24 eV lower, in rev-vdW-DF2 on the structures' mesh, and such structures weren't sought for themselves.", "rev-vdW-DF2": 6.11, "RPBE": 6.57, "BEEF-vdW": 6.25, "r²SCAN+rVV10": 7.37}, {"member": "Hf", "note": "The state at 3.8 Å has a whole plane of the film shifted sideways by 0.4 Å, so its energy may depend on the slab's size. The state at 3.8 Å isn't the lowest that was found. A structure with one of the film's atoms moved by over 1.5 Å lies 0.08 eV lower, in rev-vdW-DF2 on the structures' mesh, and such structures weren't sought for themselves.", "rev-vdW-DF2": 2.65, "RPBE": 2.55, "BEEF-vdW": 2.48, "r²SCAN+rVV10": 3.27}, {"member": "Ta", "note": "The state at 3.8 Å has a whole plane of the film shifted sideways by 0.4 Å, so its energy may depend on the slab's size.", "rev-vdW-DF2": 2.65, "RPBE": 2.51, "BEEF-vdW": 2.46, "r²SCAN+rVV10": 3.14}, {"member": "W", "rev-vdW-DF2": 2.36, "RPBE": 2.25, "BEEF-vdW": 2.25, "r²SCAN+rVV10": 2.74}, {"member": "Ir", "r²SCAN+rVV10": -0.7}, {"member": "Pt", "rev-vdW-DF2": 0.01, "BEEF-vdW": 0.06, "r²SCAN+rVV10": 0.03}]}, {"quantity": "the energy at the outer site over that at the inner, in eV", "methods_and_checks": ["Plane-wave PAW DFT in VASP 6.6.1, with its usual datasets at 450 eV. rev-vdW-DF2 made the structures, from the proposals of the learned potential PET-MAD. RPBE, BEEF-vdW and r²SCAN+rVV10 are single points on those, with all lengths scaled to each one's own lattice. The face is an ideal one, in a small cell with no other defect, and energies are electronic unless they say otherwise. The outer site is that element's outermost, and the inner one the deepest that was calculated on the same sublattice, each with its depth under the face's outermost atoms. B, C, N, O, P, S, the halogens, Ga, As, In and Sb are counted from their hydrides less H2, H from H2, Mn from its free atom, and the rest from their solids. Our check against measurements, mostly quoted ones, had only lone atoms in pure metals, with no halogen and only two on a lattice site. It added the interstitials' zero-point energies. For the deepest H's energy against the enthalpy of solution in the bulk, in 14 cases (H), rev-vdW-DF2 was off by a mean 0.11 eV (24% of their mean size), and by 21% in the changes between them, which met our mark. The first figure is 42% in RPBE, 52% in BEEF-vdW and 23% in r²SCAN+rVV10. For the face's state against the deepest, beside the enthalpy of segregation, in 15 cases (C, S, Si and H), rev-vdW-DF2 was off by a mean 0.29 eV (23% of their mean size), and by 56% in the changes between them, which missed our mark. The first figure is 25% in RPBE, 25% in BEEF-vdW and 30% in r²SCAN+rVV10. Those on a lattice site were off by 0.70 eV (50%) and 0.75 eV (79%), against measurements that we had marked beforehand as weak."], "members": [{"member": "B", "rev-vdW-DF2": -0.47, "RPBE": -0.39, "BEEF-vdW": -0.43}, {"member": "C", "note": "At 0.7 Å the guest lies 0.8 Å off the site, beside or over the vacancy, rather than in it. At 3.8 Å the guest lies 1.3 Å off the site, beside or over the vacancy, rather than in it. The state at 3.8 Å has a whole plane of the film shifted sideways by 0.4 Å, so its energy may depend on the slab's size.", "rev-vdW-DF2": -0.23, "RPBE": -0.24, "BEEF-vdW": -0.23}, {"member": "N", "note": "At 0.7 Å the guest lies 1.5 Å off the site, beside or over the vacancy, rather than in it. At 3.8 Å the guest lies 1.6 Å off the site, beside or over the vacancy, rather than in it. The state at 3.8 Å has a whole plane of the film shifted sideways by 0.3 Å, so its energy may depend on the slab's size.", "rev-vdW-DF2": -0.37, "RPBE": -0.55, "BEEF-vdW": -0.49}, {"member": "O", "note": "At 0.7 Å the guest lies 1.7 Å off the site, beside or over the vacancy, rather than in it. At 3.8 Å the guest lies 1.3 Å off the site, beside or over the vacancy, rather than in it.", "rev-vdW-DF2": -0.85, "RPBE": -0.99, "BEEF-vdW": -0.95, "r²SCAN+rVV10": -1.02}, {"member": "Mg", "note": "At 0.7 Å the guest lies 1.9 Å off the site, beside or over the vacancy, rather than in it. The state at 3.8 Å isn't the lowest that was found. A structure with one of the film's atoms moved by over 1.5 Å lies 0.97 eV lower, in rev-vdW-DF2 on the structures' mesh, and such structures weren't sought for themselves.", "rev-vdW-DF2": -2.13, "RPBE": -1.9, "BEEF-vdW": -1.97, "r²SCAN+rVV10": -2.58}, {"member": "Al", "note": "The state at 3.8 Å isn't the lowest that was found. A structure with one of the film's atoms moved by over 1.5 Å lies 0.49 eV lower, in rev-vdW-DF2 on the structures' mesh, and such structures weren't sought for themselves.", "rev-vdW-DF2": -1.02, "RPBE": -0.83, "r²SCAN+rVV10": -1.29}, {"member": "Si", "rev-vdW-DF2": -0.83, "RPBE": -0.67, "BEEF-vdW": -0.68, "r²SCAN+rVV10": -1.02}, {"member": "S", "note": "At 0.7 Å the guest lies 1.9 Å off the site, beside or over the vacancy, rather than in it. At 3.8 Å the guest lies 0.9 Å off the site, beside or over the vacancy, rather than in it.", "rev-vdW-DF2": -2.92, "RPBE": -2.97, "BEEF-vdW": -3.05, "r²SCAN+rVV10": -3.62}, {"member": "Ti", "note": "The state at 3.8 Å has a whole plane of the film shifted sideways by 0.4 Å, so its energy may depend on the slab's size.", "rev-vdW-DF2": -0.76, "RPBE": -0.7, "BEEF-vdW": -0.67, "r²SCAN+rVV10": -1.04}, {"member": "Cu", "RPBE": -0.32, "r²SCAN+rVV10": -0.43}, {"member": "Zn", "note": "At 0.7 Å the guest lies 1.7 Å off the site, beside or over the vacancy, rather than in it.", "rev-vdW-DF2": -1.07, "RPBE": -1.04, "BEEF-vdW": -1.16, "r²SCAN+rVV10": -1.22}, {"member": "Ga", "note": "At 0.7 Å the guest lies 1.7 Å off the site, beside or over the vacancy, rather than in it.", "rev-vdW-DF2": -1.47, "RPBE": -1.37, "BEEF-vdW": -1.49, "r²SCAN+rVV10": -1.7}, {"member": "Ge", "note": "At 0.7 Å the guest lies 2.2 Å off the site, beside or over the vacancy, rather than in it.", "rev-vdW-DF2": -2.01, "RPBE": -1.9, "BEEF-vdW": -2.1, "r²SCAN+rVV10": -2.43}, {"member": "As", "note": "At 0.7 Å the guest lies 2.2 Å off the site, beside or over the vacancy, rather than in it.", "rev-vdW-DF2": -2.86, "RPBE": -2.8, "BEEF-vdW": -2.96, "r²SCAN+rVV10": -3.59}, {"member": "Nb", "note": "The state at 3.8 Å has a whole plane of the film shifted sideways by 0.4 Å, so its energy may depend on the slab's size.", "rev-vdW-DF2": -0.95, "RPBE": -0.87, "BEEF-vdW": -0.86, "r²SCAN+rVV10": -1.3}, {"member": "Mo", "rev-vdW-DF2": -0.33, "RPBE": -0.3, "BEEF-vdW": -0.32}, {"member": "Ru", "rev-vdW-DF2": 0.21, "RPBE": 0.2, "BEEF-vdW": 0.22, "r²SCAN+rVV10": 0.2}, {"member": "Rh", "rev-vdW-DF2": 0.11, "RPBE": 0.11, "BEEF-vdW": 0.11, "r²SCAN+rVV10": 0.12}, {"member": "Pd", "rev-vdW-DF2": -0.23, "RPBE": -0.21, "BEEF-vdW": -0.24}, {"member": "Ag", "note": "At 0.7 Å the guest lies 2.0 Å off the site, beside or over the vacancy, rather than in it. The state at 3.8 Å isn't the lowest that was found. A structure with one of the film's atoms moved by over 1.5 Å lies 0.25 eV lower, in rev-vdW-DF2 on the structures' mesh, and such structures weren't sought for themselves.", "rev-vdW-DF2": -1.1, "RPBE": -1.28, "BEEF-vdW": -1.46, "r²SCAN+rVV10": -1.31}, {"member": "Sb", "note": "At 0.7 Å the guest lies 2.4 Å off the site, beside or over the vacancy, rather than in it. The state at 3.8 Å isn't the lowest that was found. A structure with one of the film's atoms moved by over 1.5 Å lies 0.94 eV lower, in rev-vdW-DF2 on the structures' mesh, and such structures weren't sought for themselves.", "rev-vdW-DF2": -3.98, "RPBE": -3.84, "BEEF-vdW": -4.0, "r²SCAN+rVV10": -4.89}, {"member": "Hf", "note": "The state at 3.8 Å has a whole plane of the film shifted sideways by 0.4 Å, so its energy may depend on the slab's size. The state at 3.8 Å isn't the lowest that was found. A structure with one of the film's atoms moved by over 1.5 Å lies 0.08 eV lower, in rev-vdW-DF2 on the structures' mesh, and such structures weren't sought for themselves.", "rev-vdW-DF2": -1.37, "RPBE": -1.27, "BEEF-vdW": -1.24, "r²SCAN+rVV10": -1.78}, {"member": "Ta", "note": "The state at 3.8 Å has a whole plane of the film shifted sideways by 0.4 Å, so its energy may depend on the slab's size.", "rev-vdW-DF2": -0.87, "BEEF-vdW": -0.78, "r²SCAN+rVV10": -1.2}, {"member": "W", "rev-vdW-DF2": -0.29, "RPBE": -0.25, "r²SCAN+rVV10": -0.51}, {"member": "Ir", "rev-vdW-DF2": 0.18, "RPBE": 0.18, "BEEF-vdW": 0.19, "r²SCAN+rVV10": 0.18}, {"member": "Pt", "RPBE": -0.11, "r²SCAN+rVV10": -0.15}]}]}